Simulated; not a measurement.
{"formula": "Ag2HgGeS4", "space_group": "I-42m", "property": "point defect", "of": {"defect": "Hg vacancy"}, "method": {"name": "r²SCAN supercell at one k-point, searched from several starting structures in PBEsol, corrected for its size, and set against HSE06's band edges", "program": "VASP 6.6.1, with our DFT code for the band edges and the permittivity, and pydefect 0.10.1 for the correction"}, "notes": ["Charges from +2 to −2 were calculated, in a supercell of 48 atoms whose images lie 10.6 Å apart. There, at one mean-value k-point, away from Γ, VASP relaxed 23 defect structures with PBEsol, and then, with r²SCAN, the best at each charge that the defect held. A relaxation stops, often at its first step in the second functional, once it is predicted to gain under 4 meV more in the first or 8 meV in the second, and that gain is counted. One that runs out of steps may have up to 50 meV left. The size correction (after Kumagai and Oba) uses a static permittivity of 10.2 to 15.4 by axis, from our DFT code's perturbation theory with r²SCAN. That functional gives this crystal a direct gap of only 0.55 eV, so the permittivity is a rough one, from a coarse k-mesh that avoids the points of high symmetry.", "The remaining notes are on the crystal's structure and ground state.", "r²SCAN puts Cu's and Ag's filled d levels too high, so such a compound's gap is typically 0.6 to 1.1 eV too narrow, and can close."], "caution": "Some of these results are doubtful; see the notes after them.", "values": {"host_band_gap_eV": 1.23, "stable_charges": [2, 0, -2], "further_charges_may_be_stable": true, "transition_levels": [{"charges": "+2/0", "above_valence_band_eV": 0.17, "below_conduction_band_eV": 1.06}, {"charges": "0/-2", "above_valence_band_eV": 0.46, "below_conduction_band_eV": 0.77}], "formation_energy_with_fermi_level_at_valence_band_top_eV": {"+2": 1.29, "0": 1.63, "-1": 2.25, "-2": 2.55}, "formation_energy_with_fermi_level_in_mid_gap_eV": 1.32, "growth_for_these_energies": {"favours_the_defect": "most", "chemical_potentials_from_elements_at_0_K_eV": {"Hg": -0.48}, "in_equilibrium_with": ["elemental S", "solid HgS from the Materials Project"]}, "opposite_growth": {"chemical_potentials_from_elements_at_0_K_eV": {"Hg": 0.0}, "in_equilibrium_with": ["elemental Hg"], "adds_to_formation_energy_eV": 0.48}}, "structure": {"cell": {"a": 5.627, "c": 11.701}, "sites": [["Ag", "4d", 0, 0.5, 0.25], ["Hg", "2a", 0, 0, 0], ["Ge", "2b", 0, 0, 0.5], ["S", "8i", 0.2232, 0.2232, 0.3837]], "relaxed_in": "r²SCAN", "starting_structure": "a calculated one from the Alexandria database"}, "ground_state": {"method": "r²SCAN", "program": "our DFT code", "energy_above_hull_meV_per_atom": 11, "magnetic_order": "none"}, "notes_on_the_results": {"notes": ["Aligned by the mean electrostatic potential, HSE06's valence-band top lies 0.46 eV below r²SCAN's, and its conduction-band bottom 0.23 eV above r²SCAN's, whose gap is 0.54 eV with the supercell's settings. These values leave out spin–orbit coupling, which narrows the ground state's gap by 0.03 eV. Unless it is said below, a deep level stays put while those edges move, so its depth changes by that edge's shift.", "The level (+2/0) takes more than one electron at once, and there the charge +1 lies at most 0.17 eV higher (which is what a free hole adds to the charge of 0), so the size of any negative U isn't known. The level (0/−2) takes more than one electron at once (negative U), and there the charge −1 lies 0.17 eV higher.", "At a charge of −2, its 4 nearest S (at first 2.59 Å away) move about 0.15 Å inwards. At a charge of 0, one S atom nearby moves 1.1 Å towards the site, and then has 1 S at 2.07 Å and 1 Ge at 2.38 Å, while one other S atom moves 1.0 Å towards the site. At a charge of +2, one S atom nearby moves 3.1 Å, into the empty site, and then has 2 S at 2.08 Å.", "These energies put the crystal 2 meV per atom above its competing phases of other formulas, which is within the functional's error, so it is taken as level with them, which narrows the chemical potentials' range or fixes them.", "At a charge of −1 the defect can capture a hole from the valence-band top, which frees 0.63 eV. Its luminescence isn't settled, since with the atoms held the charge of 0 didn't stay on the defect, so these numbers are only for information. The relaxation is −0.28 eV within the cell, and −0.22 eV with the correction for its size, which would put the emission's peak at 0.85 eV. This capture is at the level (0/−1), 0.63 eV above the valence-band top and 0.60 eV below the conduction-band bottom. That isn't among the levels above, since the state at a charge of −1 misses being stable by 0.17 eV where it comes nearest. In that state, with one unpaired electron, its 4 nearest S (at first 2.59 Å away) move about 0.2 Å inwards.", "At a charge of +1 and 0 at least one starting structure didn't settle, or rearranged the whole cell, and is left out. At a charge of 0 or above, the vacancy's holes can bond the anions around it in many ways. So further starting structures brought those anions together, or moved one towards the empty site. The most promising new structures, if any, were also relaxed in r²SCAN, and count where it finds them clearly lower. A still lower one isn't ruled out. That near the valence-band top, and at so high a charge, (+2/0) may not lie in the gap at all, given the error of the correction for the cell's size.", "With the Fermi level at the conduction-band bottom, Ag on Hg's site and a distant vacancy of Ag together cost 0.6 eV less, so there this vacancy may turn into such a pair.", "The level (+2/0) lies inside r²SCAN's own valence band, and would leave the gap if it moved with that edge to HSE06's. Only the nearest neighbours are listed, so longer bonds may be left out.", "The remaining notes are on the crystal's structure and ground state.", "The crystal lies 11 meV per atom above another structure of this formula, one from the Materials Project in space group Pc."], "on_the_method": {"known_error": "This sort of defect wasn't checked systematically, but donors' levels deeper than 0.1 eV were 0.4 eV from measured ones on average, and anion vacancies' 0.6 eV; formation energies were 0.5 eV off for Schottky and Frenkel pairs, nearly all in halides, and a like calculation of neutral oxygen vacancies was 0.8 eV off."}}, "run_times": {"this_property": ["Our DFT code, HSE06 single point with band energies (8 atoms, 75 k-points, bands at 3 k-points): 53 s on 16 vCPUs (AMD EPYC).", "Our DFT code, r²SCAN single point with band energies (8 atoms, 5×5×5 k-mesh, bands at 4 k-points): 11 s on 4 vCPUs (AMD EPYC).", "Our DFT code, r²SCAN DFPT permittivity and Born charges with their ground state (8 atoms, 75 k-points): 4.5 min on 4 vCPUs (AMD EPYC).", "Our DFT code, r²SCAN DFPT Γ-point phonons with their ground state (8 atoms, 75 k-points): 8.2 min on 16 vCPUs (AMD EPYC).", "pydefect, finite-size charge corrections, 22 runs: 2 to 3 s each on 4 vCPUs, summing to 49 s.", "Its runs, timed or not, include those on the perfect crystal, and any on an element, but not those behind its hull of competing phases."]}}